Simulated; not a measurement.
{"formula": "AgMg2AlTe4", "space_group": "I-42m", "property": "point defect", "of": {"defect": "N on Te's site"}, "method": {"name": "HSE06 supercell at one k-point, with the atoms held where r²SCAN+rVV10 left them after a search in PBEsol, and corrected for its size", "program": "VASP 6.6.1, with our DFT code for the band gap and the permittivities, and pydefect 0.10.1 for the correction", "known_error": "Only two deep acceptors' levels were checked, which were 0.06 and 0.13 eV deeper than measured."}, "notes": ["Charges from +1 to −1 were calculated, in a supercell of 48 atoms whose images lie 11.9 Å apart. There, at one mean-value k-point, away from Γ, VASP relaxed ten defect structures with PBEsol, and then, with r²SCAN+rVV10, the best at each charge that the defect held. A relaxation stops, often at its first step in the second functional, once it is predicted to gain under 4 meV more in the first or 8 meV in the second, and that gain is counted. One that runs out of steps may have up to 50 meV left. The size correction (after Kumagai and Oba) uses a static permittivity of 8.0 to 8.1 by axis.", "Only the nearest neighbours are listed, so longer bonds may be left out.", "The remaining notes are on the crystal's structure and ground state.", "r²SCAN+rVV10 puts Cu's and Ag's filled d levels too high, so such a compound's gap is typically 0.6 to 1.1 eV too narrow, and can close.", "With spin–orbit coupling a gap in r²SCAN+rVV10 is usually too narrow, so it needn't be nearer the real one than the gap without."], "caution": "Some of these results are doubtful; see the notes after them.", "values": {"host_band_gap_eV": 2.68, "stable_charges": [0, -1], "transition_levels": [{"charges": "0/-1", "above_valence_band_eV": null, "below_conduction_band_eV": null}]}, "structure": {"cell": {"a": 6.402, "c": 12.414}, "sites": [["Ag", "2a", 0, 0, 0], ["Mg", "4d", 0, 0.5, 0.25], ["Al", "2b", 0, 0, 0.5], ["Te", "8i", 0.2378, 0.2378, 0.3794]], "relaxed_in": "r²SCAN+rVV10", "starting_structure": "a calculated one from the Alexandria database"}, "ground_state": {"method": "r²SCAN+rVV10", "program": "our DFT code", "energy_above_hull_meV_per_atom": 6, "magnetic_order": "none"}, "notes_on_the_results": {"notes": ["VASP then ran HSE06 on two of the defect's structures and on the perfect cell, with the atoms held. Those are the states that were stable in r²SCAN or might become so, and the hybrid hasn't tested any other charge. The valence-band top is the perfect cell's highest level, moved by r²SCAN's step from its k-point to the true top, and the gap of 2.7 eV is HSE06's by our DFT code. These values leave out spin–orbit coupling, which narrows the ground state's gap by 0.19 eV.", "A carrier is widely spread in the hybrid. In so small a cell its exchange with itself and the size correction then make its level too deep, so that isn't settled. In our tests such acceptors came out 0.15 to 0.35 eV deeper than measured.", "As the Fermi level rises through the gap, the defect's charge goes from 0 to −1. (0/−1) isn't settled, and came out 0.28 eV above the valence-band top and 2.40 eV below the conduction-band bottom. No positive state was found to be stable in the gap.", "Counting from the valence-band top, the study from r²SCAN+rVV10's energies, in the same gap, has (0/−1) at 0.16 eV.", "At a charge of −1, it has 1 Al at 1.82 Å, 2 Mg at 2.04 Å and 1 Ag at 2.31 Å, where Te had 1 Al at 2.62 Å, 2 Mg at 2.78 Å and 1 Ag at 2.81 Å, and lies 0.3 Å off the site, and one Ag atom has moved 0.8 Å towards the defect's site. At a charge of 0, with one unpaired electron and 59% of the atoms' spin on three Te and one Ag, it has 1 Al at 1.81 Å, 2 Mg at 2.04 Å and 1 Ag at 2.29 Å, where Te had 1 Al at 2.62 Å, 2 Mg at 2.78 Å and 1 Ag at 2.81 Å, and lies 0.3 Å off the site, and one Ag atom has moved 0.8 Å towards the defect's site.", "At a charge of 0 a carrier has a wide orbital, which in so small a cell gains up to 0.09 eV too much by exchange with itself, so it may be bound that much less.", "HSE06 often makes so wide a gap too narrow, by a few tenths of an eV or, in the widest, by over 2 eV, so levels may lie further from one edge or both than is given, and one just inside the true gap may be missed."]}, "run_times": {"this_property": ["Our DFT code, r²SCAN single point, 2 runs (8 atoms): 10 s (36 k-points) and 26 s (147 k-points) on 4 vCPUs.", "Our DFT code, r²SCAN single point with band energies, 3 runs (8 atoms): from 5 s (75 k-points, bands at 4 k-points) to 17 s (36 k-points, bands at 39 k-points) on 4 vCPUs (Intel Xeon 6975P-C), summing to 30 s.", "Our DFT code, HSE06 single point with band energies (8 atoms, 75 k-points, bands at 3 k-points): 78 s on 16 vCPUs (AMD EPYC).", "Our DFT code, r²SCAN DFPT Γ-point phonons, permittivity and Born charges with their ground state (8 atoms, 75 k-points, 7×7×7 k-mesh for the density and further k-points of its own for the field's response): 43 s on 16 vCPUs (AMD EPYC).", "pydefect, finite-size charge corrections, 14 runs: 2 to 3 s each on 4 vCPUs (AMD EPYC), summing to 33 s.", "Its runs, timed or not, include those on the perfect crystal, and the semilocal search for the defect's structures."]}}